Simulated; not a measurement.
{"formula": "Sr2AgCuF8", "space_group": "P-1", "property": "orbital make-up of the electronic states", "method": {"name": "r²SCAN+U (U = 3 eV on Cu), with Löwdin's projections of the states", "program": "our DFT code", "known_error": "In our tests on eleven compounds of Cr to Ni, VASP's U, which acts on other orbitals than our DFT code's, gave the d states 1 to 9 points more of the valence edge, in one made the lowest empty state another band's, and moved the d states' centre up by up to 0.4 eV and the anion's p down by up to 0.6 in the five where those were compared, while another choice of orbitals often changes a share by 10 to 60% of itself."}, "notes": ["Our DFT code projects the states on free atoms' orbitals, made orthogonal by Löwdin's method, and our own script averages over energy, so counts and shares are approximate.", "A shell's centre is the mean energy of the middle 80% of its filled states, over all its element's atoms, and its marks are the means around their 10% and 90% points. Its count includes its share of the bonds, so a formally empty shell has one too.", "What a shell has below the lowest energy that is counted, as in the 2s bands of N, O and F, is left out, so its count can be short.", "Energies are from the valence-band top, and states are counted down to −12 eV. A shell may have gaps between its marks, so its centre is a mean and needn't be a level. Weight in a distant band can pull a mark far out, and the centre too.", "The U lowers the filled states of the shell that it acts on and raises the empty ones, so these figures depend on its size.", "The shares of the highest filled and the lowest empty state are means over any states that are degenerate with them. Those within 0.3 eV can differ, since a flatter band nearby can outweigh that state.", "The rest of the states lies in shells that aren't named, such as most elements' outer s, or in no orbital, as between the atoms. Most metals' empty p shells aren't projected on, so their neighbours' counts and shares take in part of that weight.", "The empty d shell of Sr is projected on for the shares, and not for the counts.", "The d shell of Sr is wide enough to take in part of the neighbours' states, so its weight in the filled states can be too high.", "The remaining notes are on the crystal's structure and ground state.", "r²SCAN+U can choose the wrong magnetic order, or give one to a crystal that really has none.", "Where Cu is beyond divalent, the gap and the moments can be false: r²SCAN with a U gave both to LaCuO₃, whose films are paramagnetic metals (Wang et al., arXiv:2504.07369, 2025)."], "caution": "The crystal's structure or ground state is in some doubt; see the notes after the results.", "structure": {"cell": {"a": 4.122, "b": 5.453, "c": 8.227, "alpha": 81.51, "beta": 88.26, "gamma": 81.3}, "sites": [["Ag", "1a", 0, 0, 0], ["Sr", "2i", 0.497, 0.4894, 0.2551], ["Cu", "1b", 0, 0, 0.5], ["F", "2i", 0.0574, 0.2559, 0.7877], ["F", "2i", 0.0584, 0.2185, 0.3031], ["F", "2i", 0.3867, 0.7703, 0.4691], ["F", "2i", 0.4348, 0.7568, 0.974]], "relaxed_in": "r²SCAN+U (U = 3 eV on Cu)", "starting_structure": "a calculated one from the Alexandria database"}, "values": {"filled_shells": {"Ag 4d": {"electrons_per_atom": 9.3, "centre_eV": -2.43, "lower_mark_eV": -4.7, "upper_mark_eV": -0.9}, "Cu 3d": {"electrons_per_atom": 9.1, "centre_eV": -3.17, "lower_mark_eV": -5.3, "upper_mark_eV": -1.5}, "F 2p": {"electrons_per_atom": 5.7, "centre_eV": -2.89, "lower_mark_eV": -4.5, "upper_mark_eV": -1.5}}, "shares_within_0.3_eV_of_the_valence_band_top_percent": {"F 2p": 52, "Ag 4d": 45, "Sr 4d": 1, "the rest": 2}, "shares_within_0.3_eV_of_the_conduction_band_bottom_percent": {"Ag 4d": 58, "F 2p": 38, "Sr 4d": 1, "the rest": 3}, "shares_of_the_highest_filled_state_percent": {"F 2p": 54, "Ag 4d": 44, "the rest": 2}, "shares_of_the_lowest_empty_state_percent": {"Ag 4d": 58, "F 2p": 37, "Sr 4d": 2, "the rest": 3}}, "ground_state": {"method": "r²SCAN+U", "program": "our DFT code", "energy_above_hull_meV_per_atom": 33, "magnetic_order": "ferrimagnetic", "kind_of_order_is_decided_in_this_method": false}, "notes_on_the_results": {"notes": ["The remaining notes are on the crystal's structure and ground state.", "The magnetic order is undecided, since the lowest states are too close to rank with confidence.", "The electrons with a U may settle in several states, and this is the lowest that a search found in this cell.", "The crystal has moments on Ag, which has no U, and in our tests on such compounds the gap in r²SCAN+U was typically a third of HSE06's."]}, "run_times": {"this_property": ["Our DFT code, r²SCAN+U single point with density of states, 2 runs (12 atoms, 90 k-points, 1,078-point k-mesh for the density of states, spin-polarised): 73 to 78 s each on 16 vCPUs.", "Of these, the runs added for the analysis of the shells (methods run: r²SCAN+U) used 21 vCPU-minutes.", "Of these, the runs added for the analysis of the band edges (methods run: r²SCAN+U) used 19 vCPU-minutes.", "A calculation may also rest on runs that weren't added for it."]}}